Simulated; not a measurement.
{"formula": "Ti4Ni2O", "space_group": "Fd-3m", "property": "the elastic constants, and the bulk, shear and Young's moduli", "method": {"name": "small strains, starting from the crystal as relaxed in PBE+D3", "program": "our DFT code", "run_in": "PBE+D3", "as_run": ["Our DFT code strained the relaxed crystal, in PBE+D3."], "in_general": "The cell is strained slightly along each independent direction, its atoms are relaxed, and the elastic constants are read from the stresses, in the ground state's own method and magnetic order. The moduli are Hill's means for a dense polycrystal at 0 K. They say how a perfect crystal gives at first, and nothing of when it yields or breaks. Our DFT code, VASP or ABINIT gives the forces and stresses, and our own scripts fit the constants to them. Outside our DFT code they also relax the atoms, and they correct VASP's stress for its cutoff."}, "notes": ["Our DFT code strained the relaxed crystal, in PBE+D3."], "caution": "Some of these results are doubtful; see the notes after them.", "values": {"bulk_modulus_in_GPa": null, "shear_modulus_in_GPa": null, "Young's_modulus_in_GPa": null}, "structure": {"origin_choice": 2, "cell": {"a": 11.184}, "sites": [["Ti", "16c", 0, 0, 0], ["Ti", "48f", 0.4419, 0.125, 0.125], ["Ni", "32e", 0.2116, 0.2116, 0.2116], ["O", "16d", 0.5, 0.5, 0.5]], "relaxed_in": "PBE+D3", "starting_structure": "a measured one from the Crystallography Open Database"}, "notes_on_the_results": {"notes": ["Stiffness: no reliable result. A strained cell lies 0.4 meV per atom lower than it would if its stress were linear in the strain, so the stresses give no reliable elastic constants. That can happen where a strain lets an open shell's orbitals or spins settle into another state, or where the crystal is near an instability.", "A linear fit to the stresses all the same gives, in GPa, C₁₁ = 286, C₁₂ = 133, C₄₄ = 72.0 (atoms relaxed under strains of about 2%). Hill's mean of those gives a bulk modulus of 184 GPa and a shear modulus of 73.9 GPa. These numbers may be far off, and don't count as results."]}, "run_times": {"this_calculation": ["Our DFT code, PBE+D3 relaxation in a fixed cell for the elastic constants, 3 runs (28 atoms, 9×9×9 k-mesh, spin-polarised): from 5.0 min (4 steps) to 12 min (6 steps) on 16 vCPUs, summing to 26 min.", "Our DFT code, PBE+D3 relaxation in a fixed cell for the elastic constants, with its SCF unconverged (28 atoms, 9×9×9 k-mesh, spin-polarised): 4.3 min on 16 vCPUs (Intel Xeon).", "Together these used 8.1 vCPU-hours."]}}